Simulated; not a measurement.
{"formula": "SrCa5S6", "space_group": "C2/m", "property": "point defect", "of": {"defect": "Li on Ca's site", "site": ["Ca", "4g", 0, 0.3331, 0]}, "method": {"name": "r²SCAN supercell at one k-point, searched from several starting structures in PBEsol, corrected for its size, and set against HSE06's band edges", "program": "VASP 6.6.1, with our DFT code for the band edges and the permittivity, and pydefect 0.10.1 for the correction", "known_error": "Twenty-four acceptors' levels were 0.26 eV from measured ones on average, and mostly too deep, and localised holes were up to 0.8 eV too deep; formation energies were 0.5 eV off for Schottky and Frenkel pairs, nearly all in halides, and a like calculation of neutral oxygen vacancies was 0.8 eV off."}, "notes": ["Charges from +1 to −1 were calculated, in a supercell of 48 atoms whose images lie 10.8 Å apart. There, at one mean-value k-point, away from Γ, VASP relaxed twelve defect structures with PBEsol, and then, with r²SCAN, the best at each charge that the defect held. A relaxation stops, often at its first step in the second functional, once it is predicted to gain under 4 meV more in the first or 8 meV in the second, and that gain is counted. One that runs out of steps may have up to 50 meV left. The size correction (after Kumagai and Oba) uses a static permittivity of 11.0. Of three sites it is on the one that is lowest at a charge of −1, by 0.01 and 0.02 eV in PBEsol. Its other charges were started only there, and on another site its levels may differ.", "The remaining notes are on the crystal's structure and ground state.", "The gap in r²SCAN is typically 20 to 30% too narrow, by our tests."], "caution": "Some of these results are doubtful; see the notes after them.", "values": {"host_band_gap_eV": 3.42, "stable_charges": [1, 0, -1], "transition_levels": [{"charges": "+1/0", "above_valence_band_eV": null, "below_conduction_band_eV": null}, {"charges": "0/-1", "above_valence_band_eV": 0.46, "below_conduction_band_eV": 2.96, "kind": "hole localised at the defect"}], "formation_energy_with_fermi_level_at_valence_band_top_eV": {"+1": 1.29, "0": 1.43, "-1": 1.89}, "formation_energy_with_fermi_level_in_mid_gap_eV": 0.18, "growth_for_these_energies": {"favours_the_defect": "most", "chemical_potentials_from_elements_at_0_K_eV": {"Li": -2.27, "Ca": -4.92}, "in_equilibrium_with": ["the phases into which the crystal would decompose, in its place", "elemental S", "solid CaS from the Materials Project", "solid Li₂S from the Materials Project"]}, "unpaired_electrons": {"+1": 0, "0": 1, "-1": 0}, "capture_of_a_carrier": {"charge_before": 0, "captures": "electron", "zero_phonon_line_eV": 2.96, "relaxation_energy_eV": 0.51, "mean_phonon_energy_meV": 31, "huang_rhys_factor": 16.5, "classical_barrier_to_nonradiative_capture_eV": 2.95, "emission_peak_if_radiative_eV": 2.45, "emission_width_at_300_K_eV": 0.4}}, "structure": {"cell": {"a": 7.053, "b": 12.215, "c": 7.05, "beta": 109.49}, "sites": [["Sr", "2a", 0, 0, 0], ["Ca", "2d", 0, 0.5, 0.5], ["Ca", "4g", 0, 0.3331, 0], ["Ca", "4h", 0, 0.1664, 0.5], ["S", "4i", 0.2561, 0, 0.7447], ["S", "8j", 0.2446, 0.3294, 0.746]], "relaxed_in": "r²SCAN", "starting_structure": "a calculated one from the Alexandria database"}, "ground_state": {"method": "r²SCAN", "program": "our DFT code", "energy_above_hull_meV_per_atom": 10, "magnetic_order": "none"}, "notes_on_the_results": {"notes": ["Aligned by the mean electrostatic potential, HSE06's valence-band top lies 0.40 eV below r²SCAN's, and its conduction-band bottom 0.20 eV above r²SCAN's, whose gap is 2.82 eV with the supercell's settings. Unless it is said below, a deep level stays put while those edges move, so its depth changes by that edge's shift.", "The level (+1/0) isn't settled, since if the localised hole comes out too deep, it comes out too near the valence band. The crossing (+1/−1) doesn't depend on that, and lies 0.30 eV above the valence-band top. At the level (0/−1) the hole is localised on a single S (one with 4 Ca, 1 Li and 1 Sr neighbours). Its energy is taken from the orbital that it empties, in the distorted cell with that orbital filled, since r²SCAN would spread it out, and moves with the valence-band top from r²SCAN to HSE06.", "At a charge of −1, it has 6 S at 2.85 to 2.97 Å, where Ca had 6 S at 2.87 Å. At a charge of +1, it has 5 S at 2.52 to 2.91 Å, where Ca had 6 S at 2.87 Å (of which 1 S is now 3.18 Å away), and lies 0.6 Å off the site, and one S atom has moved 1.2 Å towards the defect's site, and two S have formed a bond of 2.13 Å. At a charge of 0 the defect has the localised hole. 59% of its orbital is on one S. The S's 4 bonds to Ca, of 2.79 to 2.86 Å, lengthen by between 0.05 and 0.13 Å, its bond to Li, of 2.85 Å, lengthens by 0.44 Å, and its bond to Sr, of 2.92 Å, lengthens by 0.07 Å.", "These energies put the crystal 10 meV per atom above its competing phases of other formulas, which is within the functional's error, so it is taken as level with them, which narrows the chemical potentials' range or fixes them.", "At a charge of 0 the defect can capture an electron from the conduction-band bottom, which frees 2.96 eV. The atoms then move, by 1.9 amu^½ Å in mass-weighted distance, and give 0.51 eV to phonons, so the emission peaks at 2.45 eV. Of that relaxation, 0.24 eV is the correction for the cell's size, mostly for the ions' polarisation beyond it. The motion and its forces are only those within the cell. By the forces that set off that motion, the phonons' mean energy is 31 meV, and so the Huang–Rhys factor is 16. That makes the band 0.30 eV wide at half its height in the cold, and 0.40 eV at 300 K. The two states' parabolas cross 3.0 eV up, which is the classical barrier to capture without light. Any error in HSE06's gap passes into these energies. Stiff modes rule the phonons' mean energy, so the Huang–Rhys factor is a lower bound. In our tests in GaN, this method's emission peaks were 0.15 to 0.9 eV too low.", "These numbers aren't settled, and are only for information. Counted from the valence-band top, the runs put the level (+1/0) at 0.14 eV.", "With the Fermi level less than 1.53 eV below the conduction-band bottom its energy is below zero, so it would form until it had pushed the Fermi level back.", "The charge 0 is stable by only 0.16 eV, which is within this method's error, so it may not be stable at all. This Li has no valence electron left to give once the defect's charge is −1, so at +1 the further holes are on the host's atoms. Only the nearest neighbours are listed, so longer bonds may be left out. HSE06 often makes so wide a gap too narrow, by a few tenths of an eV or, in the widest, by over 2 eV, so levels may lie further from one edge or both than is given, and one just inside the true gap may be missed. The edges' error also passes into the formation energies of charged states, and of those with a shallow or localised carrier."]}, "run_times": {"this_property": ["Our DFT code, r²SCAN single point (12 atoms, 36 k-points): 7 s on 4 vCPUs (AMD EPYC).", "Our DFT code, HSE06 single point with band energies (12 atoms, 36 k-points, bands at 1 k-point): 30 s on 16 vCPUs (AMD EPYC).", "Our DFT code, r²SCAN single point with band energies (12 atoms, 4×4×4 k-mesh, bands at 4 k-points): 8 s on 4 vCPUs (AMD EPYC).", "Our DFT code, r²SCAN DFPT Γ-point phonons, permittivity and Born charges with their ground state (12 atoms, 36 k-points, further k-points of its own for the field's response): 26 s on 16 vCPUs (AMD EPYC).", "pydefect, finite-size charge corrections, 16 runs: 2 to 4 s each on 4 vCPUs, summing to 46 s.", "Its runs, timed or not, include those on the perfect crystal, and any on an element, but not those behind its hull of competing phases."]}}